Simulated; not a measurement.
{"formula": "K2HgPo", "space_group": "Fm-3m", "property": "relaxed structure and formation energy", "method": {"name": "r²SCAN+rVV10", "program": "our DFT code", "known_error": "On compounds with a large volume per atom in our tests, it missed measured formation enthalpies by 0.06 eV per atom and volumes by 1.7% on average."}, "notes": ["A learned potential took the relaxation's first steps, and DFT finished it. No distortion of lower symmetry was looked for, except any that an order of spins or orbitals brings, so the crystal may be unstable against one.", "The values with spin–orbit coupling rest on a further run, with no atom moved. All the others leave it out. In our tests on six compounds, our DFT code and VASP differed by 0.01 eV per atom on average in the coupling's effect on the formation energy.", "The hull is built from a list of measured and predicted phases of these elements, in the same method. Most of those were relaxed by a learned potential and then loosely by DFT, which in a few left the potential's cell as it was.", "Without spin–orbit coupling, which lowers free atoms of Tl, Pb, Bi and Po, the cohesive energy is too high.", "The density takes Po's mass number as 209.", "Our list of phases has no other structure of this formula, so none was compared.", "Nearly all the compounds of Po from which the hull is built are copies of like elements' compounds, so a missing competing phase is likelier than usual.", "Polonium has no stable isotope, so this crystal is radioactive.", "Without spin–orbit coupling, the gap in r²SCAN+rVV10 of a compound of Pb, Bi or Po can be far wider than the real one, as it is in PbTe and Bi₂Te₃.", "With spin–orbit coupling a gap in r²SCAN+rVV10 is usually too narrow, so it needn't be nearer the real one than the gap without."], "values": {"formation_energy_eV_per_atom": -0.812, "energy_above_hull_meV_per_atom": 0, "cohesive_energy_eV_per_atom": 2.07, "band_gap_eV": 1.85, "gap_is_direct": true, "least_direct_gap_eV": 1.85, "density_g_per_cm3": 5.62, "volume_Å3_per_atom": 36.01, "magnetic_order": "none", "formation_energy_with_spin_orbit_eV_per_atom": -0.758, "band_gap_with_spin_orbit_eV": 1.3, "least_direct_gap_with_spin_orbit_eV": 1.3, "dimensions_of_bonding": 3, "is_polar": false, "nearest_neighbours_Å": {"K–Hg": 3.6, "K–Po": 3.6}, "neighbours": {"K": "4 Po at 3.60 Å, 4 Hg at 3.60 Å and 6 K at 4.16 Å", "Hg": "8 K at 3.60 Å [cube]", "Po": "8 K at 3.60 Å [cube]"}, "lowest_mixture_of_other_formulas": [{"formula": "K2Po", "space_group": "Pnma", "share_of_atoms": 0.62, "formation_energy_eV_per_atom": -1.07, "structure_is_by_analogy": true}, {"formula": "KHg11", "space_group": "Pm-3m", "share_of_atoms": 0.261, "formation_energy_eV_per_atom": -0.105, "structure_is_from": "the Materials Project"}, {"formula": "K6HgPo4", "space_group": "P6_3mc", "share_of_atoms": 0.12, "formation_energy_eV_per_atom": -0.939, "structure_is_by_analogy": true}], "energy_above_that_mixture_meV_per_atom": -9}, "structure": {"cell": {"a": 8.321}, "sites": [["K", "8c", 0.25, 0.25, 0.25], ["Hg", "4a", 0, 0, 0], ["Po", "4b", 0.5, 0.5, 0.5]], "relaxed_in": "r²SCAN+rVV10", "before_relaxation": {"source": "a guess, made by putting other elements into another crystal's structure, with its cell estimated from like compounds, by learned potentials and a fit to DFT's volumes", "space_group": "Fm-3m", "cell": {"a": 8.41}, "sites": [["K", "8c", 0.25, 0.25, 0.25], ["Hg", "4a", 0, 0, 0], ["Po", "4b", 0.5, 0.5, 0.5]]}}, "notes_on_the_results": {"notes": ["The formation energy is relative to bcc K, solid Hg and simple cubic Po.", "The relaxed crystal is itself among the listed phases, one built by analogy with a form of Cs₂HgTe.", "No moments survive from a start with parallel spins.", "The band gap is direct, at L."]}, "run_times": {"relaxation_and_ground_state": ["The learned potential PET-MAD, first guess at the structure, which DFT may not use (4 atoms): 21 s on 4 vCPUs (Intel Xeon).", "Our DFT code, r²SCAN+rVV10 single point, 2 runs (4 atoms, 4×4×4 k-mesh): 6 s and 18 s (spin-polarised) on 4 vCPUs (Intel Xeon).", "Our DFT code, r²SCAN+rVV10 relaxation, 2 runs (4 atoms): 26 s (7×7×7 k-mesh, 3 steps) and 48 s (4×4×4 k-mesh, 9 steps) on 4 vCPUs (Intel Xeon).", "Our DFT code, r²SCAN+rVV10 single point with band energies, 2 runs (4 atoms, 4×4×4 k-mesh): 7 s (bands at 12 k-points) and 10 s (bands at 33 k-points) on 4 vCPUs (Intel Xeon).", "Our DFT code, r²SCAN+rVV10+SOC single point with band energies (4 atoms, 4×4×4 k-mesh, bands at 7 k-points): 25 s on 4 vCPUs (Intel Xeon).", "Our DFT code, r²SCAN+rVV10+SOC single point with band energies (4 atoms, 4×4×4 k-mesh, with a search for the band edges over many further k-points): 22 s on 16 vCPUs (Intel Xeon).", "Together these used 17 vCPU-minutes."]}}